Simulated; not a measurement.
{"formula": "Y2WO6", "space_group": "P2_12_12_1", "property": "elastic stiffness", "method": {"name": "r²SCAN, from the stresses under strains of about 1% with the atoms relaxed, at 0 K", "program": "dft", "known_error": "In our tests of r²SCAN on semiconductors and insulators without moments, the bulk modulus was typically 6% from the measured one (167 crystals), and the shear modulus 4%, mostly too high (57)."}, "notes": ["The constants are the independent ones, in Voigt's notation, with x along a and y in the plane of a and b.", "The first three moduli are a polycrystal's, as Hill's means of Reuss's and Voigt's bounds, and they give the sound speeds and the Debye temperature. The hydrostatic bulk modulus is a single crystal's, in the limit of zero pressure. The minimum conductivity is Cahill's estimate of what vibrations alone would carry in the same solid fully disordered, at high temperature, and isn't the crystal's.", "An elastically stable crystal can still have unstable vibrations.", "The values leave out spin–orbit coupling.", "The remaining notes are on the crystal's structure and ground state.", "A real form can lie above another if it is made at high pressure or temperature. DFT can also misrank two forms, as r²SCAN puts rutile above anatase, and hcp Co above bcc.", "In a wide-gap oxide of Ti, V, Nb, Ta, Mo or W, the gap in r²SCAN is typically 0 to 15% below the measured edge of absorption, by our tests."], "values": {"bulk_modulus_GPa": 148, "shear_modulus_GPa": 66.6, "young_modulus_GPa": 174, "poisson_ratio": 0.3, "elastically_stable": true, "elastic_constants_GPa": {"C11": 249, "C12": 105, "C13": 109, "C22": 242, "C23": 95.4, "C33": 226, "C44": 64.1, "C55": 63.6, "C66": 70.6}, "density_g_per_cm3": 6.5, "hydrostatic_bulk_modulus_GPa": 148, "bulk_modulus_bounds_GPa": [148, 148], "shear_modulus_bounds_GPa": [66.5, 66.8], "universal_anisotropy_index": 0.02, "bulk_over_shear_modulus": 2.22, "young_moduli_along_x_y_z_GPa": [179, 184, 166], "linear_compressibilities_along_x_y_z_per_TPa": [1.95, 2.3, 2.52], "longitudinal_sound_speed_km_per_s": 6.04, "transverse_sound_speed_km_per_s": 3.2, "mean_sound_speed_km_per_s": 3.58, "debye_temperature_K": 453, "minimum_lattice_thermal_conductivity_W_per_m_K": 1.3}, "measured": ["Measured on Y2WO6 (P21/m): density 6630 kg/m³, or 6.63 g/cm³.", "Measured on Y2WO6 (P21/m): density 6630 kg/m³."], "structure": {"cell": {"a": 5.22, "b": 9.049, "c": 9.905}, "sites": [["Y", "4a", 0.0196, 0.103, 0.4656], ["Y", "4a", 0.0369, 0.2195, 0.8719], ["W", "4a", 0.0392, 0.495, 0.3471], ["O", "4a", 0.0827, 0.8439, 0.0307], ["O", "4a", 0.1749, 0.9528, 0.2965], ["O", "4a", 0.1831, 0.6374, 0.8194], ["O", "4a", 0.1932, 0.6392, 0.2365], ["O", "4a", 0.2307, 0.1129, 0.0679], ["O", "4a", 0.2525, 0.4102, 0.9936]], "relaxed_in": "r²SCAN", "starting_structure": "a measured one from the Crystallography Open Database"}, "ground_state": {"method": "r²SCAN", "program": "dft", "energy_above_hull_meV_per_atom": 16, "magnetic_order": "none"}, "notes_on_the_results": {"notes": ["The remaining notes are on the crystal's structure and ground state.", "The crystal lies 16 meV per atom above another structure of this formula, one from the Materials Project in space group P2/c."]}, "run_times": {"this_property": ["r²SCAN relaxation in a fixed cell for the elastic constants, 7 runs (36 atoms, 54 k-points): from 21 s (1 step) to 77 s (6 steps) on 16 vCPUs (AMD EPYC), summing to 7.3 min."]}}